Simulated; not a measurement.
{"formula": "Sr2ZnInO5", "space_group": "Cmc2_1", "property": "spontaneous polarisation and its reversal", "method": {"name": "r²SCAN, with a search for a non-polar structure from which the Berry phase could be followed, at 0 K", "program": "The DFT code, with our own scripts for that search", "known_error": "The error of these figures isn't known, since our tests against measurement counted no such run."}, "notes": ["Of six far references that were found, DFT was given only the two that a learned potential, PET-OMat, chose after relaxing each itself. No value here is the potential's.", "References were sought only in the crystal's primitive cell. An antipolar order that needs a larger cell wasn't tried, and could lie far lower, even below the crystal.", "The search can miss a real ferroelectric, as in our tests it did NaNO₂, which reverses by turning its groups.", "The remaining notes are on the crystal's structure and ground state.", "Where the moments lie on non-metals, the gap in r²SCAN can be far narrower than a hybrid functional's.", "r²SCAN can choose the wrong magnetic order, or give one to a crystal that really has none."], "caution": "Some of these results are doubtful; see the notes after them.", "values": {"spontaneous_polarisation_μC_per_cm2": null, "switching_barrier_upper_bound_meV_per_atom": null, "polar_well_depth_upper_bound_meV_per_atom": null, "ideal_switching_field_upper_bound_MV_per_cm": null}, "structure": {"cell": {"a": 3.423, "b": 13.757, "c": 10.379}, "sites": [["Sr", "4a", 0, 0.1191, 0], ["Sr", "4a", 0, 0.1303, 0.3854], ["Zn", "4a", 0, 0.4903, 0.2047], ["In", "4a", 0, 0.2006, 0.6751], ["O", "4a", 0, 0.0445, 0.6332], ["O", "4a", 0, 0.295, 0.0377], ["O", "4a", 0, 0.3202, 0.3162], ["O", "4a", 0, 0.3569, 0.6946], ["O", "4a", 0, 0.4873, 0.3944]], "relaxed_in": "r²SCAN", "starting_structure": "a calculated one from the Alexandria database"}, "ground_state": {"method": "r²SCAN", "program": "dft", "energy_above_hull_meV_per_atom": 97, "magnetic_order": "ferromagnetic", "kind_of_order_is_decided_in_this_method": false}, "notes_on_the_results": {"notes": ["This run failed a check, so its figures are only in these notes, as calculated, and aren't given as values. The non-polar structure that was found is so distant that, without a firm path to it, it says little of the polar well.", "No polarisation or barrier is given. The reference is a non-polar structure halfway to the reversed crystal, but it came out with no gap, or one under 0.15 eV, which in a magnet may be a failing of the calculation. Each atom is taken straight to a nearby place of its kind in the reversed copy, so routes on which a group turns far, and most on which layers slide, aren't tried.", "Relaxed with its symmetry held, the reference has space group C2/c, and came out 119 meV per atom above the crystal.", "With its own axes and origin, it has a = 3.591 Å, b = 17.069 Å, c = 8.224 Å and beta = 94.67°, with Sr at 8f (0.0086, 0.3949, 0.491), Zn at 4e (0, 0.9964, 0.25), In at 4e (0, 0.7509, 0.25), O at 4a (0, 0, 0), O at 4c (0.25, 0.25, 0), O at 4e (0, 0.1786, 0.25), O at 4e (0, 0.5248, 0.25) and O at 4e (0, 0.8726, 0.25).", "Another reference, in space group C2/c, lies 183 meV per atom above the crystal. It gives no polarisation, since it came out with no gap, or one under 0.15 eV, which in a magnet may be a failing of the calculation.", "The lowest reference did relax, but we give no depth for the polar well where a calculation on its route failed or is in doubt.", "The search found only far references, which take a large shear, or a shift of over 1.2 Å for some atom or 0.56 Å as a root mean square. A real crystal may well not switch by so long a route.", "The remaining notes are on the crystal's structure and ground state.", "The magnetic order is undecided, since the lowest states are too close to rank with confidence.", "The gap depends on the order: in r²SCAN and on the same k-points, another state, with opposed spins and no net moment, has a gap that is 0.16 eV wider."]}, "run_times": {"this_property": ["The learned potential PET-OMat, screening of polarisation-switching paths (18 atoms, 6 paths): 44 s on 4 vCPUs (AMD EPYC).", "r²SCAN relaxation, 6 runs (18 atoms, spin-polarised): from 40 s (160 k-points, 2 steps) to 1.7 min (96 k-points, 15 steps) on 16 vCPUs, summing to 6.5 min.", "r²SCAN single point, 2 runs (18 atoms, spin-polarised): 52 s (375 k-points) and 61 s (360 k-points) on 16 vCPUs (Intel Xeon).", "Together these used 2.3 vCPU-hours."]}}